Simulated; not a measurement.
{"formula": "Co6Zn5Ge", "space_group": "P2/m", "property": "Bader charges", "method": {"name": "r²SCAN, with Bader's analysis of the density", "program": "our DFT code", "known_error": "In our tests on over 100 crystals, our DFT code's and VASP's mean charges of an element differed by 0.01 e in the median, and by about 0.3 e at most, in perchlorates, where our DFT code's match a calculation with all the electrons."}, "notes": ["Sites are numbered by element in the order of the structure's list, and are given only where an element's atoms differ by 0.05 e or more.", "A Bader charge is not an oxidation state: in a salt it's usually smaller, and in an alloy it also counts how the atoms share the space.", "Our own script averages the atoms' charges, and gives any maximum of the density on a bond between two like atoms of a non-metal or metalloid to those atoms.", "Electrons between the atoms, as in an electride, count as an atom's unless the density has a maximum there.", "The remaining notes are on the crystal's structure and ground state.", "r²SCAN puts the magnetic metals Cr, Fe and Co too low in energy beside many of their compounds, so one that has been made can seem unstable, most of all where that element is among its competing phases.", "r²SCAN can give a metal moments that are too large, or that the real one lacks, and can choose the wrong order."], "caution": "The crystal's structure or ground state is in some doubt; see the notes after the results.", "values": {"mean_charges_e": {"Co": -0.04, "Zn": 0.1, "Ge": -0.25}, "charges_of_unlike_sites_e": {"Zn1": 0.13, "Zn2": 0.07, "Zn3": 0.11}, "mean_basin_volumes_Å3": {"Co": 12.1, "Zn": 11.9, "Ge": 14.7}}, "structure": {"cell": {"a": 4.343, "b": 5.348, "c": 6.357, "beta": 95.45}, "sites": [["Co", "2i", 0, 0.2542, 0], ["Co", "4o", 0.3377, 0.2507, 0.6714], ["Zn", "1d", 0.5, 0, 0], ["Zn", "2m", 0.1635, 0, 0.3361], ["Zn", "2n", 0.1666, 0.5, 0.3429], ["Ge", "1e", 0.5, 0.5, 0]], "relaxed_in": "r²SCAN", "starting_structure": "a calculated one from the Alexandria database"}, "ground_state": {"method": "r²SCAN", "program": "our DFT code", "energy_above_hull_meV_per_atom": 85, "magnetic_order": "ferromagnetic", "kind_of_order_is_decided_in_this_method": false}, "notes_on_the_results": {"notes": ["The remaining notes are on the crystal's structure and ground state.", "The crystal's relaxation began in space group Cmmm with 12 atoms in the primitive cell, and didn't keep that symmetry.", "The magnetic order is undecided, since an order that lay near or below parallel spins in rougher runs has no final run on this structure."]}, "run_times": {"this_property": ["Our DFT code, r²SCAN single point with Bader charges, with its SCF unconverged (24 atoms, 288 k-points, spin-polarised): 8.5 min on 16 vCPUs (AMD EPYC).", "Our DFT code, r²SCAN single point with Bader charges (24 atoms, 288 k-points, spin-polarised): 9.5 min on 32 vCPUs (Intel Xeon).", "Together these used 7.3 vCPU-hours."]}}